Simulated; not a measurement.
{"formula": "ScHfS3", "space_group": "P2_1/m", "property": "Bader charges", "method": {"name": "r²SCAN, with Bader's analysis of the density", "program": "our DFT code", "known_error": "In our tests on over 100 crystals, our DFT code's and VASP's mean charges of an element differed by 0.01 e in the median, and by about 0.3 e at most, in perchlorates, where our DFT code's match a calculation with all the electrons."}, "notes": ["Sites are numbered by element in the order of the structure's list, and are given only where an element's atoms differ by 0.05 e or more.", "A Bader charge is not an oxidation state: in a salt it's usually smaller, and in an alloy it also counts how the atoms share the space.", "Our own script averages the atoms' charges, and gives any maximum of the density on a bond between two like atoms of a non-metal or metalloid to those atoms.", "Electrons between the atoms, as in an electride, count as an atom's unless the density has a maximum there.", "The values leave out spin–orbit coupling."], "structure": {"cell": {"a": 6.454, "b": 3.643, "c": 9.15, "beta": 102.82}, "sites": [["Sc", "2e", 0.2309, 0.25, 0.4816], ["Hf", "2e", 0.3621, 0.25, 0.8456], ["S", "2e", 0.5455, 0.25, 0.3392], ["S", "2e", 0.7404, 0.25, 0.9938], ["S", "2e", 0.9888, 0.25, 0.6721]], "relaxed_in": "r²SCAN", "starting_structure": "a calculated one from the Alexandria database"}, "values": {"mean_charges_e": {"Sc": 1.76, "Hf": 2.08, "S": -1.28}, "charges_of_unlike_sites_e": {"S1": -1.39, "S2": -1.16, "S3": -1.29}, "mean_basin_volumes_Å3": {"Sc": 10.4, "Hf": 12.8, "S": 27.2}}, "ground_state": {"method": "r²SCAN", "program": "our DFT code", "energy_above_hull_meV_per_atom": 62, "magnetic_order": "none"}, "run_times": {"this_property": ["Our DFT code, r²SCAN single point with Bader charges (10 atoms, 432 k-points): 15 s on 16 vCPUs (AMD EPYC)."]}}